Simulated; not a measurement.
{"formula": "La2InAl5", "space_group": "Amm2", "property": "plasma frequency and Fermi velocity", "method": {"name": "r²SCAN", "program": "The DFT code and BoltzTraP2 26.3.1", "known_error": "In our tests on 28 metals, its plasma frequencies missed the measured ones by 13% in the median and were mostly too high, most of all in the magnets Fe and FeSn, at 1.7 and 2.6 times the measured."}, "notes": ["BoltzTraP2 interpolated the bands from 1304 irreducible k-points. The sums over the Fermi surface are at 300 K, without spin–orbit coupling. The plasma frequency is Drude's, unscreened. All electrons are taken to have one mean free path λ, which isn't calculated. Correlations that make electrons heavier are left out."], "values": {"plasma_frequency_eV": 3.31, "rms_fermi_velocity_1e5_m_per_s": 5.36, "resistivity_times_mean_free_path_1e-16_ohm_m2": 25.7, "lowest_plasma_frequency_eV": 2.59, "highest_plasma_frequency_eV": 4.41, "resistivity_times_mean_free_path_along_best_axis_1e-16_ohm_m2": 14.8, "resistivity_times_mean_free_path_along_worst_axis_1e-16_ohm_m2": 41.2}, "structure": {"cell": {"a": 4.649, "b": 6.831, "c": 11.711}, "sites": [["La", "2a", 0, 0, 0], ["La", "2b", 0.5, 0, 0.3235], ["In", "2a", 0, 0, 0.5158], ["Al", "2b", 0.5, 0, 0.8018], ["Al", "4d", 0, 0.2023, 0.7351], ["Al", "4e", 0.5, 0.2056, 0.6004]], "relaxed_in": "r²SCAN", "starting_structure": "a calculated one from the Open Quantum Materials Database"}, "ground_state": {"method": "r²SCAN", "program": "dft", "energy_above_hull_meV_per_atom": 24, "magnetic_order": "none"}, "notes_on_the_results": {"notes": ["The plasma frequency is 4.41 eV along a, 2.60 along c and 2.59 along b, with a root mean square of 3.31. On their own k-mesh, these sums have 0.34 states per eV and atom at the Fermi level.", "The resistivity times λ is 14.8 × 10⁻¹⁶ Ω m² along a, 40.5 along c and 41.2 along b, with a harmonic mean of 25.7."]}, "run_times": {"this_property": ["r²SCAN single point with band energies (8 atoms, 252 k-points, bands at 81 k-points): 19 s on 4 vCPUs (AMD EPYC).", "r²SCAN single point with band energies, 6 runs (8 atoms, 252 k-points): from 11 s (bands at 195 k-points) to 26 s (bands at 1,304 k-points) on 16 vCPUs (AMD EPYC), summing to 92 s.", "BoltzTraP2, band interpolation and Boltzmann transport, 4 runs (8 atoms): from 4 s (3 bands, 81 irreducible k-points) to 11 s (4 bands, 1,304 irreducible k-points) on 4 vCPUs, summing to 25 s.", "Together these used 27 vCPU-minutes."]}}